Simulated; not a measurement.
{"formula": "NaSr2PuO6", "space_group": "P2_1/c", "property": "electric field gradients and quadrupole couplings", "method": {"name": "r²SCAN+U (U = 1 eV on Pu)", "program": "dft", "known_error": "In our tests on 74 crystals, none a known magnet or with a U, 83 quadrupole couplings lay typically 10% from the measured ones, but small ones can be far off, and in four salts with nearly degenerate d orbitals Fe's Mössbauer splittings were mostly 1.6 to 3 times too large."}, "notes": ["The gradients are for atoms at rest. Vzz is the tensor's principal value of largest size. A coupling is the size of eQVzz/h, for the isotope's tabulated quadrupole moment Q (Stone, IAEA, INDC(NDS)-0833, 2021). A site's number counts its element's sites in the structure's order.", "Spin–orbit coupling is left out, which can move the gradients at and beside Pu. In our tests it moved some heavy elements' by next to nothing, and Bi's in Bi₂Se₃ by over half.", "The gradients are those of the magnetic state, whose order, uneven filling of the orbitals or slight distortion can give a site a gradient or an asymmetry that the structure's symmetry forbids. Where it makes a site's atoms differ, the largest is given. An NQR line leaves out the hyperfine field of that order, which would split it.", "The remaining notes are on the crystal's structure and ground state.", "With spin–orbit coupling a gap in r²SCAN+U is usually too narrow, so it needn't be nearer the real one than the gap without.", "r²SCAN+U can choose the wrong magnetic order, or give one to a crystal that really has none."], "caution": "The crystal's structure or ground state is in some doubt; see the notes after the results.", "structure": {"cell": {"a": 5.858, "b": 6.051, "c": 10.086, "beta": 124.8}, "sites": [["Na", "2a", 0, 0, 0], ["Sr", "4e", 0.2324, 0.0533, 0.7463], ["Pu", "2d", 0.5, 0, 0.5], ["O", "4e", 0.1792, 0.1818, 0.4561], ["O", "4e", 0.2626, 0.7283, 0.4401], ["O", "4e", 0.3712, 0.0411, 0.2713]], "relaxed_in": "r²SCAN+U (U = 1 eV on Pu)", "starting_structure": "a calculated one from the Alexandria database"}, "values": {"sites": {"Na": {"Vzz_1e21_V_per_m2": -0.28, "asymmetry": 0.57, "Vzz_axis": "at 30° to its shortest bond (to O)", "isotope": "23Na", "quadrupole_coupling_size_MHz": 0.702, "highest_NQR_line_MHz": 0.369}, "Sr": {"Vzz_1e21_V_per_m2": -4.63, "asymmetry": 0.43, "isotope": "87Sr", "quadrupole_coupling_size_MHz": 34.2, "highest_NQR_line_MHz": 5.61}, "Pu": {"Vzz_1e21_V_per_m2": null}, "O1": {"Vzz_1e21_V_per_m2": 4.48, "asymmetry": 0.32, "isotope": "17O", "quadrupole_coupling_size_MHz": 2.77, "highest_NQR_line_MHz": 0.816}, "O2": {"Vzz_1e21_V_per_m2": 4.64, "asymmetry": 0.34, "isotope": "17O", "quadrupole_coupling_size_MHz": 2.87, "highest_NQR_line_MHz": 0.843}, "O3": {"Vzz_1e21_V_per_m2": 4.79, "asymmetry": 0.06, "isotope": "17O", "quadrupole_coupling_size_MHz": 2.97, "highest_NQR_line_MHz": 0.889}}}, "ground_state": {"method": "r²SCAN+U", "program": "dft", "energy_above_hull_meV_per_atom": 0, "magnetic_order": "ferromagnetic", "kind_of_order_is_decided_in_this_method": false}, "notes_on_the_results": {"notes": ["In 10²¹ V/m², Vzz comes out as −7.86 (asymmetry 0.48) at Pu. That isn't given as a value, since the f shell may be partly filled, and this calculation can't be relied on for which of its orbitals are filled.", "The remaining notes are on the crystal's structure and ground state.", "The ground state's moments on plutonium are the spins alone, without the orbital moments that spin–orbit coupling brings. The real moments on plutonium, and their order, may be quite different, or they may vanish.", "The magnetic order is undecided, since the lowest states are too close to rank with confidence.", "The gap depends on the order: in r²SCAN+U and on the same k-points, another state, with opposed spins and no net moment, has a gap that is 0.09 eV wider.", "The electrons with a U may settle in several states, and this is the lowest that a search found in this cell."]}, "run_times": {"this_property": ["r²SCAN+U single point with electric field gradients (20 atoms, 160 k-points, spin-polarised): 61 s on 16 vCPUs (Intel Xeon)."]}}